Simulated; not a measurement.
{"formula": "SrCa3Ge2", "space_group": "Pmc2_1", "property": "point defect", "of": {"defect": "Sr on Ca's site", "site": ["Ca", "2b", 0.5, 0.4262, 0.0429]}, "method": {"name": "HSE06 supercell at one k-point, with the atoms held where r²SCAN left them after a search in PBEsol, and corrected for its size", "program": "VASP 6.6.1, with our DFT code for the band gap and the permittivities, and pydefect 0.10.1 for the correction"}, "notes": ["VASP then ran HSE06 on one of the defect's structures and on the perfect cell, with the atoms held. Those are the states that were stable in r²SCAN or might become so, and the hybrid hasn't tested any other charge. The valence-band top is the perfect cell's highest level, moved by r²SCAN's step from its k-point to the true top, and the gap of 0.8 eV is HSE06's by our DFT code.", "An electron that might trap itself beside it wasn't sought. Only the nearest neighbours are listed, so longer bonds may be left out."], "values": {"host_band_gap_eV": 0.82, "stable_charges": [0], "transition_levels": []}, "structure": {"cell": {"a": 4.894, "b": 9.051, "c": 7.909}, "sites": [["Sr", "2a", 0, 0.071, 0], ["Ca", "2a", 0, 0.33, 0.3693], ["Ca", "2b", 0.5, 0.1798, 0.6684], ["Ca", "2b", 0.5, 0.4262, 0.0429], ["Ge", "2a", 0, 0.3563, 0.7557], ["Ge", "2b", 0.5, 0.1489, 0.2795]], "relaxed_in": "r²SCAN", "starting_structure": "a calculated one from the Alexandria database"}, "ground_state": {"method": "r²SCAN", "program": "our DFT code", "energy_above_hull_meV_per_atom": 6, "magnetic_order": "none"}, "notes_on_the_results": {"notes": ["Charges from +2 to −2 were calculated, in a supercell of 48 atoms whose images lie 12.0 Å apart. There, at one mean-value k-point, away from Γ, VASP relaxed 17 defect structures with PBEsol, and then, with r²SCAN, the best at each charge that the defect held. A relaxation stops, often at its first step in the second functional, once it is predicted to gain under 4 meV more in the first or 8 meV in the second, and that gain is counted. One that runs out of steps may have up to 50 meV left. The size correction (after Kumagai and Oba) uses a static permittivity of 23 to 26 by axis. Of three sites it is on the one that is lowest at a charge of 0, by 0.29 and 0.33 eV in PBEsol. Its other charges were started only there, and on another site its levels may differ.", "The defect is neutral at every Fermi level, with no level found in the gap. No positive state was found to be stable in the gap. No negative state was found to be stable in the gap.", "Counting from the valence-band top, the study from r²SCAN's energies, in the same gap, has no level in the gap.", "At a charge of 0, it has 5 Ge at 3.24 to 3.57 Å and 6 Ca at 3.56 to 3.75 Å, where Ca had 5 Ge at 3.13 to 3.56 Å and 6 Ca at 3.57 to 3.71 Å.", "The remaining notes are on the crystal's structure and ground state.", "At its size, the gap in r²SCAN is typically 20 to 40% too narrow, by our tests, and can be under half the real one."], "on_the_method": {"known_error": "This sort of defect wasn't checked systematically, but donors' levels deeper than 0.1 eV were 0.3 eV from measured ones on average, and anion vacancies' 0.5 eV."}}, "run_times": {"this_property": ["Our DFT code, r²SCAN single point (12 atoms, 45 k-points): 31 s on 4 vCPUs (Intel Xeon).", "Our DFT code, HSE06 single point with band energies (12 atoms, 54 k-points, bands at 2 k-points): 3.1 min on 16 vCPUs (AMD EPYC).", "Our DFT code, r²SCAN single point with band energies (12 atoms, 72 k-points, bands at 4 k-points): 28 s on 4 vCPUs (Intel Xeon).", "Our DFT code, r²SCAN DFPT Γ-point phonons, permittivity and Born charges with their ground state (12 atoms, 108 k-points, further k-points of its own for the field's response): 2.1 min on 16 vCPUs (AMD EPYC).", "pydefect, finite-size charge corrections, 12 runs: 2 to 3 s each on 4 vCPUs (AMD EPYC), summing to 25 s.", "Its runs, timed or not, include those on the perfect crystal, and the semilocal search for the defect's structures."]}}